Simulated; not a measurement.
{"step": "MoO2I2* + AlH2* → AlH2I* + MoO2I*", "face": "Mo(110)", "about": "Part of a network of reactions for the thermal atomic layer deposition of Mo on itself. The slab was cut from the crystal at rev-vdW-DF2's lattice (a = 3.149 Å), and is 6.7 Å thick, with its lowest 50% of atoms held. In rev-vdW-DF2's tests of this slab with Cl, CO and an adatom, a finer k-mesh than the energies' moved an energy of adsorption by up to 0.03 eV (1.5%), a wider cell (where the site was the same) by 0.02 eV (0.8%), and more held layers by 0.02 eV (0.9%), where the percentages are of those energies' mean size. ", "method": "Plane-wave PAW DFT in our DFT code. rev-vdW-DF2 made the structures and vibrations, from starts that learned potentials proposed, and r²SCAN+rVV10, optB88-vdW and RPBE are single points on those structures. optB88-vdW is close kin to rev-vdW-DF2, so their agreement shows little, and RPBE has no dispersion, so it binds large fragments too weakly. A star marks what is adsorbed. Each fragment is alone in its cell on a clean face, where a film that grows is crowded and rough. Energies are electronic, with no zero-point energy unless they say so. The slab is Mo64, with its lowest 32 atoms held, in a cell of 1.12 nm² by 22.5 Å, with a dipole correction. Its k-mesh is 2×2 shifted for structures and 3×3 for energies, which are extrapolated from a Gaussian smearing of 0.2 eV. Each energy had a search for lower electronic states. rev-vdW-DF2's also tested for a magnet, and the other methods have spin only where it found one. Wavenumbers are with the slab held still, so by the reduced mass the stretch of a bond to one of its atoms is too low, by up to about half where that atom is much the lighter. Reactants and products are each at their lowest found, and apart, from runs that aren't among those timed here. For a metal complex that any cycle doses, a whole silane, H2, O2, O3 and N2O, that is only among the forms in which it lands from the gas. Atoms count as bonded within 1.22 times the sum of their covalent radii plus 0.1 Å, and hollows of different stacking aren't told apart.", "search": "The learned potential PET-MAD began 36 scans and 80 guesses with the bonds half made, and refined the lowest. DFT tried 1 of the lowest paths, and a lower one may exist. Moves between sites and conformers are taken to be faster than the step. One calculator jumped between all these structures, which is the likely cause of any warning on its trajectory's energy.", "known_errors": ["Against 15 barriers of small molecules on Ru, Rh, Ir and NiAl, derived from measurements (three are those of functionals that match molecular beams, one of them RPBE), the mean absolute error was 0.41 eV (46% of the mean size) in rev-vdW-DF2, 0.50 (55%) in r²SCAN+rVV10, 0.35 (39%) in optB88-vdW and 0.16 (18%) in RPBE. On average rev-vdW-DF2 put the 7 from the gas 0.56 eV (77%) too low, the 5 splittings on the surface 0.29 eV (31%) too low and the 3 recombinations 0.28 eV (22%) too high. In rev-vdW-DF2, 29 differences between them of over 0.2 eV (0.87 on average) were 58% off, and 86% had the right sign. So rev-vdW-DF2 missed our pass mark (0.2 eV and 25%, with differences under 50% off and 85% right in sign). RPBE met it. Trends between faces are barely tested. No measured case had a halogen, a precursor or a large ligand, or was on Mo or a silicide.", "In all 26 whole reactions that were checked against tabulated enthalpies (of metal halides, carbonyls and RuO₄), all four methods put the way from the gaseous precursor to the film too far uphill, by a mean 1.6 to 1.9 eV a molecule (47% to 57% of the mean size). Their spread doesn't show this error, and how it's shared among the steps is unknown.", "A random 162 steps were searched again on PET-MAD alone, about three times as hard and from another seed. In rev-vdW-DF2 its top was over 0.1 eV lower (about 14% of a typical barrier) in 24, and that much higher in 11. Only 10 of the lower ones were converged saddles that lead to the products, and those were at most 0.5 eV lower.", "As a test of the program alone, VASP made r²SCAN+rVV10 single points on the same structures for 1099 steps of smaller fragments without spin. Its barriers differed from our DFT code's by a mean 0.004 eV (0.6% of their mean size), and by at most 0.03."], "outcome": "On the lowest proposed path DFT found no saddle, and its products relaxed straight back to the reactants. The path may rise further, so the barrier is a lower bound for it. The top is no stationary point: DFT relaxed it with its reacting coordinates held where PET-MAD's path was highest, and with springs on any other bond within the adsorbate that was about to part.", "top_above_the_reactants_eV": {"r²SCAN+rVV10": 1.22, "optB88-vdW": 1.11, "RPBE": 1.17}, "reaction_energy_eV": {"rev-vdW-DF2": -0.16, "r²SCAN+rVV10": -0.09, "optB88-vdW": -0.17, "RPBE": -0.15, "range": "0.08 eV, 56% of their mean size (0.08 eV without RPBE)", "signs": "agree"}, "rates": {"about": "By transition-state theory, at kT/h over the highest in free energy of the top and the two sides, with no tunnelling, diffusion or count of equivalent paths. Where two fragments meet, a constant is per site, and is to be multiplied by both coverages. The adsorbate's atoms vibrate harmonically on a rigid slab, with imaginary modes and those under 50 cm⁻¹ raised to that, which understates the entropy of what is loosely bound.", "°C": [200, 300, 400], "forward": {"rev-vdW-DF2_zero_point_change_to_the_top_eV": 0.01, "rev-vdW-DF2_prefactor_over_the_top_at_300_°C_per_s": "1.0e+12", "log10_rate_constant_per_s": {"rev-vdW-DF2": [-0.2, 1.9, 3.4], "r²SCAN+rVV10": [-1.1, 1.2, 2.8], "optB88-vdW": [0.1, 2.1, 3.6], "RPBE": [-0.5, 1.6, 3.2], "range": [1.2, 0.9, 0.8], "range_without_RPBE": [1.2, 0.9, 0.8]}}, "backward": {"rev-vdW-DF2_zero_point_change_to_the_top_eV": 0.01, "rev-vdW-DF2_prefactor_over_the_top_at_300_°C_per_s": "1.3e+12", "log10_rate_constant_per_s": {"rev-vdW-DF2": [-1.8, 0.6, 2.3], "r²SCAN+rVV10": [-2.0, 0.5, 2.2], "optB88-vdW": [-1.7, 0.7, 2.4], "RPBE": [-2.0, 0.4, 2.2], "range": [0.3, 0.3, 0.2], "range_without_RPBE": [0.3, 0.2, 0.2]}}}, "in_rev-vdW-DF2": {"apart": {"MoO2I2*": "Mo to 4 Mo; I to 4 Mo (×2); O to 3 Mo (×2)", "AlH2*": "Al to 4 Mo; H to 1 Mo", "AlH2I*": "Al to 3 Mo; H to 1 Mo; I to 3 Mo", "MoO2I*": "Mo to 4 Mo; I to 3 Mo; O to 3 Mo (×2)"}, "along_the_path": {"before": {"eV_against_the_top_on_the_structures_mesh": -0.99, "parting_Mo1–I3_Å": 2.88, "forming_I3–Al6_Å": 3.49, "bonded": "Mo to 4 Mo; I to 3 Mo (×2); O to 3 Mo (×2); Al to 3 Mo; H to 1 Mo"}, "top": {"eV_against_the_top_on_the_structures_mesh": 0.0, "parting_Mo1–I3_Å": 4.72, "forming_I3–Al6_Å": 2.6, "bonded": "Mo to 4 Mo; I to 3 Mo; I to 2 Mo; O to 3 Mo (×2); Al to 3 Mo; H to 1 Mo"}}, "at_the_top": {"bonds_to_the_slab_Å": {"Mo1–Mo(s)": [2.48, 2.5, 2.69, 2.98], "I2–Mo(s)": [2.88, 2.91, 3.14], "I3–Mo(s)": [2.87, 3.1], "O4–Mo(s)": [2.1, 2.11, 2.31], "O5–Mo(s)": [2.08, 2.11, 2.2], "Al6–Mo(s)": [2.62, 2.82, 2.89], "H7–Mo(s)": [1.83]}, "own_bonds_Å": {"Mo1–I2": 2.94, "Mo1–O4": 2.13, "Mo1–O5": 2.13, "I3–Al6": 2.6, "Al6–H7": 1.81, "Al6–H8": 1.59}, "bader_charge_e": -2.2, "bader_charges_e": {"Mo1": 0.65, "I2": -0.39, "I3": -0.56, "O4": -1.11, "O5": -1.09, "Al6": 1.57, "H7": -0.58, "H8": -0.69}, "work_function_eV": {"clean": 4.84, "with_it": 4.38}, "d_band_centre_of_the_bonded_atoms_when_clean_eV": -0.21, "largest_move_of_a_slab_atom_Å": 0.13, "wavenumbers_cm-1": "16 35 57 71 80 97 102 136 144 213 259 273 279 284 346 407 420 432 471 481 599 1020 1452 1855"}}, "doubts": ["Some of these results are doubtful; see the notes after them."], "notes_on_the_results": {"doubts": ["AlH2I* is 0.57 eV higher in rev-vdW-DF2 in the lowest pose found with no bond past the usual limit.", "MoO2I* is 0.47 eV higher in rev-vdW-DF2 in the lowest pose found with no bond past the usual limit."]}, "run_times": ["a search for a fragment's poses with the learned potential PET-MAD (69 atoms): 658 s on 16 vCPUs (AMD EPYC).", "a search for a step's saddles with the learned potential PET-MAD (72 atoms): 746 s on 16 vCPUs (AMD EPYC).", "rev-vdW-DF2 search for a saddle and its ends in our DFT code, with the learned potential PET-MAD choosing the steps (72 atoms): 605 s on 16 vCPUs (AMD EPYC).", "rev-vdW-DF2 relaxation of a slab in our DFT code (64 atoms): 29 s on 16 vCPUs (AMD EPYC).", "rev-vdW-DF2 single point on a slab in our DFT code, with a search for lower electronic states, 3 runs (64 to 72 atoms): 19 to 242 s each on 16 vCPUs (AMD EPYC).", "r²SCAN+rVV10 single point on a slab in our DFT code, with a search for lower electronic states, 2 runs (64 to 72 atoms): 123 to 497 s each on 16 vCPUs (AMD EPYC, Intel Xeon).", "optB88-vdW single point on a slab in our DFT code, with a search for lower electronic states, 2 runs (64 to 72 atoms): 37 to 156 s each on 16 vCPUs (AMD EPYC, Intel Xeon).", "RPBE single point on a slab in our DFT code, with a search for lower electronic states, 2 runs (64 to 72 atoms): 32 to 64 s each on 16 vCPUs (AMD EPYC, Intel Xeon).", "rev-vdW-DF2 force constants of an adsorbate by finite differences in our DFT code, 2 runs (72 atoms): 337 to 790 s each on 16 vCPUs (AMD EPYC, Intel Xeon)."]}